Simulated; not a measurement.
{"material": "Ca₅Au₃ on Ge(111)", "family": "metallic compounds on silicon and germanium", "design": {"semiconductor": "Ge", "face": "(111)", "contact": "Ca5Au3"}, "name": "Ca₅Au₃ on Ge(111)", "semiconductor": "Ge", "semiconductor_face": "(111)", "contact": "Ca5Au3", "contact_structure": "relaxed from COD 1510483", "contact_space_group": "I4/mcm", "spin": "none, so any magnetic order is left out", "terminating_element": null, "segregated_element": null, "method": "Periodic cells of alternating semiconductor and contact, each with two interfaces and its own orientation of the contact, which takes the strain. The learned potential PET-MAD chose each cell's endings and arrangement. Our DFT code then relaxed all but the semiconductor's middle in r²SCAN (PAW, 480 eV). A barrier joins r²SCAN's Fermi level to the bulk's HSE06 band edges through the electrostatic potential in that middle, with spin–orbit coupling in the valence edge. It and the interface energy are means of the cell's two interfaces. The interface energy is against the bulk semiconductor and the strained contact, whose strain energy is the learned potential's, at the chemical potentials given, which are in the middle of any range that is left free, and against the pure element for any added atoms. That with no reservoir has each cell at the potentials that favour it least, of those that the two crystals allow. A relaxation has settled once its forces are under 0.12 eV/Å and the next step promises under 0.03 eV, or once they are under 0.35 eV/Å and two steps have gained under 0.03 eV.", "check_against_measurements": {"summary": "This method failed its comparison with measurements on such contacts. Against published barriers of 12 compound contacts on Si and Ge, half of them sputtered nitrides and most with one reading, it was 0.30 eV off (root mean square). The difference between two contacts was 0.36 eV off, which is worse than the 0.26 eV of predicting none, and had the right sign in only 7 of 18 pairs that differ by 0.2 eV or more. Three of the nitrides, including the worst miss, had an amorphous layer at the interface, which the calculation lacks, but it fails without them too. SiGe and interface energies are unchecked. So these values are this method's, and aren't known to be a real contact's.", "properties": {}}, "known_limit": "In the comparison with measurements, six of the seven contacts on Ge whose electron barriers were calculated under 0.35 eV measure 0.49 to 0.60 eV. So a low calculated electron barrier on Ge, or a high one for holes, is probably not a real contact's.", "notes": ["every interface is clean and at 0 K; the search lets the outer 3 to 4 Å of each crystal mix, which for a reactive metal can take up most or all of the contact, as that may be only 11 Å thick", "the search is short and can miss the lowest arrangement, and the barriers have no image lowering or band bending", "the k-mesh is shifted to leave out the zone's centre, so states at a band's very edge aren't sampled; a negative barrier means that the Fermi level lies in the band, and its size is rough", "VASP supplied the band edges' small steps from the k-mesh to the true extrema, and the spin–orbit shift"], "caution": "Some of these results are doubtful; see the notes after them.", "electron_barrier_eV": 0.48, "hole_barrier_eV": 0.17, "hse06_band_gap_eV": 0.65, "interface_energy_J_per_m2": -0.03, "interface_energy_with_no_reservoir_J_per_m2": 0.11, "values_are": "means over the cells", "cells_without_a_result": 0, "barrier_standard_error_eV": 0.08, "barrier_standard_error_is": "from the 0.14 eV by which such a contact's cells usually scatter", "chemical_potentials_against_the_elements_eV": {"Ge": 0.0, "Ca": -0.57, "Au": -0.95}, "cells": [{"contact_face": "(103)", "contact_strains_percent": [2.8, 0.8], "area_angstrom2": 111.6, "formula": "Au18Ca31Ge129", "electron_barrier_eV": 0.47, "hole_barrier_eV": 0.18, "interface_energy_J_per_m2": -0.08, "rough_electron_barriers_at_the_semiconductors_upper_and_lower_faces_from_the_field_in_its_middle_eV": [0.35, 0.59], "k_mesh": [4, 2, 1], "largest_force_eV_per_angstrom": 0.052, "relaxation_settled": true, "thickest_mixed_layer_angstrom": 1.0, "contact_atoms": 49, "contact_atoms_over_3.6_angstrom_from_the_semiconductors": 30, "structure_from_the_learned_potential": {"lattice_angstrom": [[-8.027, 0.0, 0.0], [4.013, -13.902, 0.0], [3.979, -3.181, 38.709]], "species": ["Ca", "Au", "Ca", "Au", "Au", "Ca", "Au", "Au", "Ca", "Ca", "Ca", "Ca", "Ca", "Ca", "Ge", "Ge", "Ge", "Ge", "Ge", "Ge", "Ge", "Ge", "Ge", "Ge", "Ge", "Ge", "Ge", "Ge", "Ge", "Ge", "Ge", "Ge", "Ge", "Ge", "Ge", "Ge", "Ge", "Ge", "Ge", "Ge", "Ge", "Ge", "Ge", "Ge", "Ge", "Ge", "Ge", "Ge", "Ge", "Ge", "Ge", "Ge", "Ge", "Ge", "Ge", "Ge", "Ge", "Ge", "Ge", "Ge", "Ge", "Ge", "Ge", "Ge", "Ge", "Ge", "Ge", "Ge", "Ge", "Ge", "Ge", "Ge", "Ge", "Ge", "Ge", "Ge", "Ge", "Ge", "Ge", "Ge", "Ge", "Ge", "Ge", "Ge", "Ge", "Ge", "Ge", "Ge", "Ge", "Ge", "Ge", "Ge", "Ge", "Ge", "Ge", "Ge", "Ge", "Ge", "Ge", "Ge", "Ge", "Ge", "Ge", "Ge", "Ge", "Ge", "Ge", "Ge", "Ge", "Ge", "Ge", "Ge", "Ge", "Ge", "Ge", "Ge", "Ge", "Ge", "Ge", "Ge", "Ge", "Ge", "Ge", "Ge", "Ge", "Ge", "Ge", "Ge", "Ge", "Ge", "Ge", "Ge", "Ge", "Ge", "Ge", "Ge", "Ge", "Ge", "Ge", "Ge", "Ge", "Ge", "Ca", "Ca", "Ca", "Ca", "Ca", "Au", "Ca", "Ge", "Ca", "Au", "Au", "Au", "Ca", "Au", "Au", "Ca", "Ca", "Ca", "Ca", "Au", "Ca", "Au", "Ca", "Au", "Ca", "Ca", "Ca", "Au", "Ca", "Au", "Ca", "Au", "Ca", "Ca", "Ca", "Au"], "cartesian_positions_angstrom": [[-4.073, -8.654, -16.923], [-2.322, -11.59, -16.722], [-0.268, -0.924, -16.122], [-4.044, -5.918, -15.596], [-4.947, -11.382, -15.846], [0.152, -9.946, -15.657], [-1.789, -7.687, -14.848], [-2.772, -1.59, -14.659], [1.127, -6.467, -14.419], [-5.447, -3.106, -14.487], [-1.862, -4.483, -14.116], [-2.071, -12.684, -13.848], [1.957, -12.744, -13.554], [-4.021, -9.337, -13.637], [-6.054, -1.21, -12.116], [-0.067, -11.455, -12.051], [-4.063, -4.651, -12.079], [-1.91, -7.967, -12.101], [0.152, -4.624, -12.013], [-2.056, -1.324, -12.051], [1.952, -8.115, -12.033], [-3.995, -11.616, -11.844], [-4.062, -0.0, -11.153], [-4.025, -6.944, -11.139], [-0.023, -0.106, -11.084], [-1.984, -3.588, -11.069], [-2.005, -10.304, -11.042], [1.971, -10.404, -11.04], [-5.964, -3.444, -11.038], [0.052, -6.904, -11.032], [-4.022, 0.006, -8.67], [-4.0, -6.955, -8.661], [-0.008, -0.017, -8.618], [-1.991, -3.494, -8.612], [-2.008, -10.413, -8.585], [-5.991, -3.467, -8.589], [2.004, -10.436, -8.584], [0.017, -6.944, -8.583], [-2.009, -12.752, -7.801], [1.995, -12.762, -7.794], [-3.99, -2.301, -7.793], [-4.018, -9.253, -7.786], [0.013, -2.327, -7.783], [-5.99, -5.794, -7.787], [0.005, -9.263, -7.774], [-2.007, -5.804, -7.783], [0.0, -2.317, -5.325], [2.007, -12.744, -5.325], [0.0, -9.268, -5.325], [-4.013, -2.317, -5.325], [-2.007, -12.744, -5.325], [-4.013, -9.268, -5.325], [-6.02, -5.793, -5.325], [-2.007, -5.793, -5.325], [-6.02, -1.158, -4.506], [-4.013, -11.585, -4.506], [2.007, -8.11, -4.506], [-2.007, -1.158, -4.506], [0.0, -11.585, -4.506], [-2.007, -8.11, -4.506], [-4.013, -4.634, -4.506], [0.0, -4.634, -4.506], [-6.02, -1.158, -2.048], [-4.013, -11.585, -2.048], [2.007, -8.11, -2.048], [-2.007, -1.158, -2.048], [0.0, -11.585, -2.048], [-2.007, -8.11, -2.048], [-4.013, -4.634, -2.048], [0.0, -4.634, -2.048], [-4.013, 0.0, -1.229], [-2.007, -10.427, -1.229], [-4.013, -6.951, -1.229], [0.0, 0.0, -1.229], [2.007, -10.427, -1.229], [0.0, -6.951, -1.229], [-2.007, -3.476, -1.229], [-6.02, -3.476, -1.229], [-4.013, 0.0, 1.229], [-2.007, -10.427, 1.229], [-4.013, -6.951, 1.229], [0.0, 0.0, 1.229], [2.007, -10.427, 1.229], [0.0, -6.951, 1.229], [-2.007, -3.476, 1.229], [-6.02, -3.476, 1.229], [2.007, -12.744, 2.048], [0.0, -9.268, 2.048], [-2.007, -5.793, 2.048], [-2.007, -12.744, 2.048], [-4.013, -9.268, 2.048], [-6.02, -5.793, 2.048], [0.0, -2.317, 2.048], [-4.013, -2.317, 2.048], [2.007, -12.744, 4.506], [0.0, -9.268, 4.506], [-2.007, -5.793, 4.506], [-2.007, -12.744, 4.506], [-4.013, -9.268, 4.506], [-6.02, -5.793, 4.506], [0.0, -2.317, 4.506], [-4.013, -2.317, 4.506], [-4.013, -11.585, 5.325], [2.007, -8.11, 5.325], [0.0, -4.634, 5.325], [0.0, -11.585, 5.325], [-2.007, -8.11, 5.325], [-4.013, -4.634, 5.325], [-6.02, -1.158, 5.325], [-2.007, -1.158, 5.325], [-0.035, -11.591, 7.771], [-4.007, -11.59, 7.779], [-0.004, -4.639, 7.804], [-6.028, -1.17, 7.789], [1.996, -8.072, 7.781], [-2.003, -1.161, 7.796], [-3.982, -4.63, 7.798], [-2.022, -8.099, 7.794], [1.987, -10.414, 8.482], [-6.003, -3.496, 8.598], [-0.01, -13.912, 8.591], [-4.012, -13.902, 8.625], [-1.988, -3.462, 8.68], [-2.022, -10.413, 8.614], [-0.022, -6.953, 8.643], [-4.02, -6.937, 8.647], [1.947, -10.408, 10.898], [-5.96, -3.566, 11.058], [-0.041, -13.925, 11.052], [-3.98, -13.89, 11.096], [-2.033, -10.483, 11.076], [-1.98, -3.46, 11.189], [-0.041, -7.001, 11.128], [-4.059, -6.943, 11.136], [-4.096, -2.315, 12.094], [0.186, -2.346, 12.014], [1.949, -12.652, 11.883], [-4.134, -9.332, 11.934], [0.021, -9.377, 12.04], [-1.981, -12.785, 12.09], [-6.101, -5.822, 12.114], [-2.017, -5.776, 12.117], [-1.932, -1.032, 13.519], [-2.14, -8.314, 13.713], [-4.063, -11.66, 13.893], [-4.138, -4.712, 14.122], [1.99, -8.193, 14.145], [-4.705, -1.548, 14.685], [-0.138, -4.973, 14.533], [-7.352, -2.092, 14.561], [-0.021, -12.013, 14.294], [-2.039, -10.553, 15.883], [-3.774, -7.34, 16.039], [-6.349, -6.332, 16.571], [-1.686, -2.076, 16.52], [2.269, -12.64, 16.346], [-2.653, -4.877, 16.882], [-5.506, -3.162, 17.029], [-0.963, -7.916, 16.95], [-2.77, -13.635, 16.54], [-4.456, -10.029, 17.502], [-3.92, -0.361, 17.359], [-0.168, -5.078, 18.599], [1.159, -8.304, 19.01], [-0.138, -11.281, 18.096], [0.166, -2.07, 18.829], [-4.276, -6.351, 19.046], [-2.823, -2.901, 19.624], [2.676, -13.416, 19.396], [-5.756, -3.807, 19.991], [-1.621, -8.672, 20.628], [-2.757, -11.558, 19.984], [-5.554, -0.576, 19.957], [-1.895, -5.482, 21.127], [2.818, -9.783, 21.16], [1.084, -6.489, 21.517], [-0.024, -2.974, 21.847], [-3.898, -7.228, 22.205]]}, "structure_relaxed_in_r2scan": {"lattice_angstrom": [[-8.027, 0.0, 0.0], [4.013, -13.902, 0.0], [3.995, -3.132, 38.714]], "species": ["Ca", "Au", "Ca", "Au", "Au", "Ca", "Au", "Au", "Ca", "Ca", "Ca", "Ca", "Ca", "Ca", "Ge", "Ge", "Ge", "Ge", "Ge", "Ge", "Ge", "Ge", "Ge", "Ge", "Ge", "Ge", "Ge", "Ge", "Ge", "Ge", "Ge", "Ge", "Ge", "Ge", "Ge", "Ge", "Ge", "Ge", "Ge", "Ge", "Ge", "Ge", "Ge", "Ge", "Ge", "Ge", "Ge", "Ge", "Ge", "Ge", "Ge", "Ge", "Ge", "Ge", "Ge", "Ge", "Ge", "Ge", "Ge", "Ge", "Ge", "Ge", "Ge", "Ge", "Ge", "Ge", "Ge", "Ge", "Ge", "Ge", "Ge", "Ge", "Ge", "Ge", "Ge", "Ge", "Ge", "Ge", "Ge", "Ge", "Ge", "Ge", "Ge", "Ge", "Ge", "Ge", "Ge", "Ge", "Ge", "Ge", "Ge", "Ge", "Ge", "Ge", "Ge", "Ge", "Ge", "Ge", "Ge", "Ge", "Ge", "Ge", "Ge", "Ge", "Ge", "Ge", "Ge", "Ge", "Ge", "Ge", "Ge", "Ge", "Ge", "Ge", "Ge", "Ge", "Ge", "Ge", "Ge", "Ge", "Ge", "Ge", "Ge", "Ge", "Ge", "Ge", "Ge", "Ge", "Ge", "Ge", "Ge", "Ge", "Ge", "Ge", "Ge", "Ge", "Ge", "Ge", "Ge", "Ge", "Ge", "Ge", "Ca", "Ca", "Ca", "Ca", "Ca", "Au", "Ca", "Ge", "Ca", "Au", "Au", "Au", "Ca", "Au", "Au", "Ca", "Ca", "Ca", "Ca", "Au", "Ca", "Au", "Ca", "Au", "Ca", "Ca", "Ca", "Au", "Ca", "Au", "Ca", "Au", "Ca", "Ca", "Ca", "Au"], "cartesian_positions_angstrom": [[-4.06, -8.673, -16.893], [-2.316, -11.673, -16.722], [-0.279, -0.935, -16.126], [-4.058, -5.92, -15.568], [-4.933, -11.398, -15.824], [0.146, -9.936, -15.752], [-1.82, -7.692, -14.857], [-2.774, -1.563, -14.671], [1.132, -6.494, -14.402], [-5.454, -3.116, -14.486], [-1.859, -4.48, -14.128], [-2.083, -12.665, -13.82], [1.941, -12.709, -13.542], [-4.05, -9.342, -13.591], [-6.053, -1.198, -12.103], [-0.082, -11.476, -11.99], [-4.069, -4.672, -12.072], [-1.915, -7.98, -12.095], [0.148, -4.625, -12.01], [-2.062, -1.3, -12.052], [1.942, -8.106, -11.978], [-4.003, -11.624, -11.787], [-4.063, -0.005, -11.134], [-4.02, -6.95, -11.12], [-0.031, -0.119, -11.074], [-1.995, -3.573, -11.087], [-2.013, -10.297, -11.027], [1.959, -10.402, -11.031], [-5.962, -3.444, -11.043], [0.027, -6.902, -11.018], [-4.021, 0.002, -8.658], [-4.005, -6.958, -8.649], [-0.009, -0.018, -8.61], [-1.994, -3.499, -8.618], [-2.013, -10.42, -8.573], [-5.998, -3.465, -8.588], [2.001, -10.439, -8.577], [0.014, -6.943, -8.572], [-2.01, -12.754, -7.798], [1.995, -12.763, -7.794], [-3.993, -2.305, -7.797], [-4.021, -9.256, -7.785], [0.005, -2.326, -7.787], [-5.995, -5.79, -7.789], [0.0, -9.264, -7.776], [-2.012, -5.805, -7.784], [0.0, -2.317, -5.325], [2.007, -12.744, -5.325], [0.0, -9.268, -5.325], [-4.013, -2.317, -5.325], [-2.007, -12.744, -5.325], [-4.013, -9.268, -5.325], [-6.02, -5.793, -5.325], [-2.007, -5.793, -5.325], [-6.02, -1.158, -4.506], [-4.013, -11.585, -4.506], [2.007, -8.11, -4.506], [-2.007, -1.158, -4.506], [0.0, -11.585, -4.506], [-2.007, -8.11, -4.506], [-4.013, -4.634, -4.506], [0.0, -4.634, -4.506], [-6.02, -1.158, -2.048], [-4.013, -11.585, -2.048], [2.007, -8.11, -2.048], [-2.007, -1.158, -2.048], [0.0, -11.585, -2.048], [-2.007, -8.11, -2.048], [-4.013, -4.634, -2.048], [0.0, -4.634, -2.048], [-4.013, 0.0, -1.229], [-2.007, -10.427, -1.229], [-4.013, -6.951, -1.229], [0.0, 0.0, -1.229], [2.007, -10.427, -1.229], [0.0, -6.951, -1.229], [-2.007, -3.476, -1.229], [-6.02, -3.476, -1.229], [-4.013, 0.0, 1.229], [-2.007, -10.427, 1.229], [-4.013, -6.951, 1.229], [0.0, 0.0, 1.229], [2.007, -10.427, 1.229], [0.0, -6.951, 1.229], [-2.007, -3.476, 1.229], [-6.02, -3.476, 1.229], [2.007, -12.744, 2.048], [0.0, -9.268, 2.048], [-2.007, -5.793, 2.048], [-2.007, -12.744, 2.048], [-4.013, -9.268, 2.048], [-6.02, -5.793, 2.048], [0.0, -2.317, 2.048], [-4.013, -2.317, 2.048], [2.007, -12.744, 4.506], [0.0, -9.268, 4.506], [-2.007, -5.793, 4.506], [-2.007, -12.744, 4.506], [-4.013, -9.268, 4.506], [-6.02, -5.793, 4.506], [0.0, -2.317, 4.506], [-4.013, -2.317, 4.506], [-4.013, -11.585, 5.325], [2.007, -8.11, 5.325], [0.0, -4.634, 5.325], [0.0, -11.585, 5.325], [-2.007, -8.11, 5.325], [-4.013, -4.634, 5.325], [-6.02, -1.158, 5.325], [-2.007, -1.158, 5.325], [-0.032, -11.593, 7.776], [-4.006, -11.587, 7.782], [-0.007, -4.637, 7.798], [-6.027, -1.163, 7.789], [1.998, -8.08, 7.78], [-2.001, -1.16, 7.801], [-3.984, -4.627, 7.798], [-2.017, -8.1, 7.792], [1.988, -10.417, 8.494], [-6.009, -3.49, 8.583], [-0.007, -13.91, 8.604], [-4.012, -13.895, 8.628], [-1.986, -3.46, 8.679], [-2.018, -10.406, 8.615], [-0.017, -6.95, 8.631], [-4.017, -6.94, 8.631], [1.939, -10.406, 10.918], [-5.967, -3.573, 11.035], [-0.054, -13.927, 11.066], [-3.98, -13.888, 11.097], [-2.031, -10.476, 11.077], [-1.982, -3.454, 11.183], [-0.034, -6.994, 11.107], [-4.05, -6.932, 11.109], [-4.111, -2.334, 12.076], [0.193, -2.345, 12.01], [1.944, -12.648, 11.887], [-4.127, -9.312, 11.9], [0.013, -9.346, 12.03], [-1.989, -12.759, 12.103], [-6.09, -5.828, 12.084], [-2.009, -5.783, 12.084], [-1.926, -1.041, 13.496], [-2.161, -8.312, 13.73], [-4.094, -11.633, 13.905], [-4.111, -4.744, 14.156], [1.994, -8.174, 14.151], [-4.673, -1.618, 14.657], [-0.128, -4.962, 14.539], [-7.334, -2.062, 14.526], [0.004, -12.034, 14.353], [-2.041, -10.545, 15.854], [-3.796, -7.365, 16.052], [-6.384, -6.333, 16.572], [-1.676, -2.064, 16.519], [2.284, -12.687, 16.372], [-2.632, -4.879, 16.87], [-5.499, -3.164, 17.027], [-0.971, -7.909, 16.943], [-2.764, -13.674, 16.514], [-4.464, -10.079, 17.491], [-3.928, -0.358, 17.378], [-0.173, -5.081, 18.576], [1.148, -8.316, 18.988], [-0.168, -11.294, 18.103], [0.168, -2.085, 18.839], [-4.273, -6.342, 19.011], [-2.813, -2.899, 19.623], [2.684, -13.439, 19.401], [-5.75, -3.791, 19.979], [-1.602, -8.668, 20.664], [-2.748, -11.543, 20.028], [-5.533, -0.562, 19.985], [-1.894, -5.476, 21.123], [2.814, -9.748, 21.162], [1.079, -6.445, 21.508], [-0.025, -2.964, 21.84], [-3.9, -7.194, 22.196]]}}, {"contact_face": "(103)", "contact_strains_percent": [2.8, 0.8], "area_angstrom2": 111.6, "formula": "Au20Ca32Ge130", "electron_barrier_eV": 0.53, "hole_barrier_eV": 0.12, "interface_energy_J_per_m2": -0.05, "k_mesh": [4, 2, 1], "largest_force_eV_per_angstrom": 0.046, "relaxation_settled": true, "thickest_mixed_layer_angstrom": 0.8, "contact_atoms": 52, "contact_atoms_over_3.6_angstrom_from_the_semiconductors": 28, "structure_from_the_learned_potential": {"lattice_angstrom": [[-8.027, 0.0, 0.0], [4.013, -13.902, 0.0], [0.203, 3.554, 39.501]], "species": ["Ca", "Ca", "Au", "Au", "Au", "Ca", "Au", "Ca", "Ge", "Ca", "Au", "Ca", "Ca", "Ca", "Ca", "Ge", "Ge", "Ge", "Ge", "Ge", "Ge", "Ge", "Ge", "Ge", "Ge", "Ge", "Ge", "Ge", "Ge", "Ge", "Ge", "Ge", "Ge", "Ge", "Ge", "Ge", "Ge", "Ge", "Ge", "Ge", "Ge", "Ge", "Ge", "Ge", "Ge", "Ge", "Ge", "Ge", "Ge", "Ge", "Ge", "Ge", "Ge", "Ge", "Ge", "Ge", "Ge", "Ge", "Ge", "Ge", "Ge", "Ge", "Ge", "Ge", "Ge", "Ge", "Ge", "Ge", "Ge", "Ge", "Ge", "Ge", "Ge", "Ge", "Ge", "Ge", "Ge", "Ge", "Ge", "Ge", "Ge", "Ge", "Ge", "Ge", "Ge", "Ge", "Ge", "Ge", "Ge", "Ge", "Ge", "Ge", "Ge", "Ge", "Ge", "Ge", "Ge", "Ge", "Ge", "Ge", "Ge", "Ge", "Ge", "Ge", "Ge", "Ge", "Ge", "Ge", "Ge", "Ge", "Ge", "Ge", "Ge", "Ge", "Ge", "Ge", "Ge", "Ge", "Ge", "Ge", "Ge", "Ge", "Ge", "Ge", "Ge", "Ge", "Ge", "Ge", "Ge", "Ge", "Ge", "Ge", "Ge", "Ge", "Ge", "Ge", "Ge", "Ge", "Ge", "Ge", "Ge", "Ge", "Ge", "Ca", "Ca", "Ca", "Ca", "Ca", "Au", "Ge", "Au", "Ca", "Ca", "Au", "Au", "Au", "Au", "Ca", "Ca", "Ca", "Au", "Ca", "Au", "Ca", "Au", "Ca", "Ca", "Ca", "Au", "Ca", "Au", "Ca", "Au", "Ca", "Ca", "Ca", "Au", "Ca", "Au", "Ca", "Au", "Ca"], "cartesian_positions_angstrom": [[-5.474, -3.858, -16.482], [1.382, -7.25, -16.386], [-2.452, -2.825, -16.166], [-1.628, -8.963, -16.065], [1.716, -10.29, -15.834], [-2.467, -5.965, -15.245], [-6.152, -0.991, -15.247], [-1.866, -11.993, -14.712], [0.322, -5.441, -14.371], [2.149, -12.779, -14.307], [-5.178, -5.674, -14.127], [-0.211, -2.535, -13.953], [-4.111, -9.006, -13.94], [-4.03, -2.392, -13.66], [0.055, -8.92, -13.659], [-3.955, -11.575, -12.184], [0.022, -11.585, -12.168], [-6.106, -1.056, -12.127], [-1.994, -1.058, -12.046], [-4.008, -4.786, -11.971], [-2.065, -7.992, -11.967], [0.059, -4.757, -11.915], [2.075, -7.991, -11.876], [-1.991, -3.474, -11.171], [2.05, -10.429, -11.16], [-0.041, -13.852, -11.134], [-1.982, -10.397, -11.157], [-5.987, -3.445, -11.123], [-4.023, -13.814, -11.084], [-0.009, -7.0, -10.955], [-3.988, -6.958, -10.86], [-2.002, -3.462, -8.671], [2.02, -10.451, -8.667], [-4.02, 0.003, -8.648], [-6.013, -3.453, -8.648], [-1.991, -10.44, -8.662], [-4.012, -13.885, -8.615], [0.004, -6.971, -8.528], [-4.0, -6.962, -8.458], [0.002, -2.308, -7.806], [-4.007, -2.31, -7.805], [1.998, -12.749, -7.798], [-2.0, -12.741, -7.795], [0.015, -9.307, -7.789], [-4.003, -9.314, -7.782], [-6.022, -5.767, -7.772], [-1.989, -5.766, -7.766], [0.0, -2.317, -5.325], [2.007, -12.744, -5.325], [0.0, -9.268, -5.325], [-4.013, -2.317, -5.325], [-2.007, -12.744, -5.325], [-4.013, -9.268, -5.325], [-6.02, -5.793, -5.325], [-2.007, -5.793, -5.325], [-6.02, -1.158, -4.506], [-4.013, -11.585, -4.506], [2.007, -8.11, -4.506], [-2.007, -1.158, -4.506], [0.0, -11.585, -4.506], [-2.007, -8.11, -4.506], [-4.013, -4.634, -4.506], [0.0, -4.634, -4.506], [-6.02, -1.158, -2.048], [-4.013, -11.585, -2.048], [2.007, -8.11, -2.048], [-2.007, -1.158, -2.048], [0.0, -11.585, -2.048], [-2.007, -8.11, -2.048], [-4.013, -4.634, -2.048], [0.0, -4.634, -2.048], [-4.013, 0.0, -1.229], [-2.007, -10.427, -1.229], [-4.013, -6.951, -1.229], [0.0, 0.0, -1.229], [2.007, -10.427, -1.229], [0.0, -6.951, -1.229], [-2.007, -3.476, -1.229], [-6.02, -3.476, -1.229], [-4.013, 0.0, 1.229], [-2.007, -10.427, 1.229], [-4.013, -6.951, 1.229], [0.0, 0.0, 1.229], [2.007, -10.427, 1.229], [0.0, -6.951, 1.229], [-2.007, -3.476, 1.229], [-6.02, -3.476, 1.229], [2.007, -12.744, 2.048], [0.0, -9.268, 2.048], [-2.007, -5.793, 2.048], [-2.007, -12.744, 2.048], [-4.013, -9.268, 2.048], [-6.02, -5.793, 2.048], [0.0, -2.317, 2.048], [-4.013, -2.317, 2.048], [2.007, -12.744, 4.506], [0.0, -9.268, 4.506], [-2.007, -5.793, 4.506], [-2.007, -12.744, 4.506], [-4.013, -9.268, 4.506], [-6.02, -5.793, 4.506], [0.0, -2.317, 4.506], [-4.013, -2.317, 4.506], [-4.013, -11.585, 5.325], [2.007, -8.11, 5.325], [0.0, -4.634, 5.325], [0.0, -11.585, 5.325], [-2.007, -8.11, 5.325], [-4.013, -4.634, 5.325], [-6.02, -1.158, 5.325], [-2.007, -1.158, 5.325], [2.015, -8.125, 7.774], [-0.016, -4.604, 7.771], [-2.012, -8.13, 7.778], [-4.02, -4.605, 7.792], [-6.027, -1.164, 7.794], [-2.019, -1.15, 7.794], [0.0, -11.588, 7.803], [-4.017, -11.599, 7.806], [0.002, -6.937, 8.504], [-4.013, -6.938, 8.555], [-6.044, -3.474, 8.638], [-2.012, -3.452, 8.638], [-8.032, -0.02, 8.633], [-2.01, -10.446, 8.638], [2.009, -10.432, 8.659], [-0.015, -13.903, 8.635], [0.01, -6.907, 10.925], [-4.008, -6.922, 10.994], [-6.095, -3.53, 11.12], [-2.029, -3.465, 11.117], [-1.981, -10.465, 11.109], [-0.009, -0.092, 11.113], [2.025, -10.408, 11.156], [-4.072, -0.044, 11.118], [-1.982, -5.856, 11.917], [-3.949, -9.179, 11.959], [-6.036, -5.901, 11.986], [-0.004, -9.12, 11.941], [2.017, -12.803, 12.01], [-4.126, -2.364, 12.051], [-0.011, -2.354, 12.202], [-2.078, -12.833, 12.132], [0.01, -11.479, 13.669], [-3.967, -4.854, 13.792], [-0.038, -5.056, 13.948], [-2.298, -1.195, 13.979], [-4.162, -11.509, 14.048], [-1.082, -8.513, 14.212], [-3.618, -8.575, 14.427], [-2.001, -13.037, 15.285], [1.626, -8.097, 15.419], [-7.157, -1.889, 15.521], [-4.355, -2.459, 15.775], [-1.787, -3.617, 15.911], [-5.507, -5.158, 16.294], [1.65, -11.29, 16.226], [-2.504, -6.82, 16.449], [-1.339, -10.289, 16.622], [0.131, -13.717, 17.23], [-4.232, -9.562, 17.112], [0.114, -4.722, 17.872], [-1.126, -1.723, 18.083], [-3.931, -12.667, 17.678], [-0.17, -7.876, 18.244], [-3.767, -3.637, 18.396], [-5.266, -7.05, 18.76], [1.478, -10.328, 19.073], [-2.225, -6.145, 19.381], [-6.578, -1.342, 19.84], [-1.214, -12.213, 19.758], [-2.616, -9.244, 19.763], [-6.167, -4.489, 20.275], [-2.478, -0.259, 20.506], [-1.208, -3.557, 20.918], [0.137, -6.987, 21.291], [-4.102, -2.735, 21.392], [-3.89, -11.72, 21.962], [-5.379, -8.864, 21.596], [-3.85, -6.065, 21.883], [-0.127, -0.991, 22.467], [0.168, -10.856, 22.272]]}, "structure_relaxed_in_r2scan": {"lattice_angstrom": [[-8.027, 0.0, 0.0], [4.013, -13.902, 0.0], [0.215, 3.559, 39.547]], "species": ["Ca", "Ca", "Au", "Au", "Au", "Ca", "Au", "Ca", "Ge", "Ca", "Au", "Ca", "Ca", "Ca", "Ca", "Ge", "Ge", "Ge", "Ge", "Ge", "Ge", "Ge", "Ge", "Ge", "Ge", "Ge", "Ge", "Ge", "Ge", "Ge", "Ge", "Ge", "Ge", "Ge", "Ge", "Ge", "Ge", "Ge", "Ge", "Ge", "Ge", "Ge", "Ge", "Ge", "Ge", "Ge", "Ge", "Ge", "Ge", "Ge", "Ge", "Ge", "Ge", "Ge", "Ge", "Ge", "Ge", "Ge", "Ge", "Ge", "Ge", "Ge", "Ge", "Ge", "Ge", "Ge", "Ge", "Ge", "Ge", "Ge", "Ge", "Ge", "Ge", "Ge", "Ge", "Ge", "Ge", "Ge", "Ge", "Ge", "Ge", "Ge", "Ge", "Ge", "Ge", "Ge", "Ge", "Ge", "Ge", "Ge", "Ge", "Ge", "Ge", "Ge", "Ge", "Ge", "Ge", "Ge", "Ge", "Ge", "Ge", "Ge", "Ge", "Ge", "Ge", "Ge", "Ge", "Ge", "Ge", "Ge", "Ge", "Ge", "Ge", "Ge", "Ge", "Ge", "Ge", "Ge", "Ge", "Ge", "Ge", "Ge", "Ge", "Ge", "Ge", "Ge", "Ge", "Ge", "Ge", "Ge", "Ge", "Ge", "Ge", "Ge", "Ge", "Ge", "Ge", "Ge", "Ge", "Ge", "Ge", "Ge", "Ge", "Ca", "Ca", "Ca", "Ca", "Ca", "Au", "Ge", "Au", "Ca", "Ca", "Au", "Au", "Au", "Au", "Ca", "Ca", "Ca", "Au", "Ca", "Au", "Ca", "Au", "Ca", "Ca", "Ca", "Au", "Ca", "Au", "Ca", "Au", "Ca", "Ca", "Ca", "Au", "Ca", "Au", "Ca", "Au", "Ca"], "cartesian_positions_angstrom": [[-5.46, -3.865, -16.485], [1.389, -7.254, -16.371], [-2.442, -2.844, -16.174], [-1.612, -9.064, -16.089], [1.69, -10.292, -15.851], [-2.445, -6.037, -15.309], [-6.13, -1.012, -15.269], [-1.887, -12.026, -14.608], [0.344, -5.405, -14.387], [2.176, -12.773, -14.318], [-5.134, -5.645, -14.131], [-0.215, -2.493, -13.95], [-4.139, -9.053, -13.955], [-4.012, -2.385, -13.674], [0.038, -8.951, -13.663], [-3.971, -11.565, -12.114], [0.029, -11.59, -12.116], [-6.104, -1.058, -12.106], [-1.997, -1.057, -12.003], [-4.023, -4.76, -11.958], [-2.081, -8.009, -11.972], [0.046, -4.727, -11.934], [2.064, -8.006, -11.887], [-2.0, -3.471, -11.152], [2.034, -10.414, -11.12], [-0.049, -13.869, -11.112], [-1.984, -10.392, -11.129], [-5.996, -3.432, -11.111], [-4.016, -13.828, -11.063], [-0.021, -6.984, -10.987], [-3.999, -6.951, -10.882], [-2.007, -3.466, -8.656], [2.013, -10.447, -8.64], [-4.024, -0.002, -8.632], [-6.024, -3.46, -8.635], [-1.994, -10.438, -8.643], [-4.018, -13.89, -8.596], [-0.001, -6.973, -8.551], [-4.006, -6.96, -8.473], [-0.004, -2.312, -7.8], [-4.012, -2.316, -7.804], [1.994, -12.746, -7.791], [-2.004, -12.741, -7.792], [0.009, -9.296, -7.788], [-4.007, -9.303, -7.784], [-6.029, -5.773, -7.777], [-1.991, -5.771, -7.772], [0.0, -2.317, -5.325], [2.007, -12.744, -5.325], [0.0, -9.268, -5.325], [-4.013, -2.317, -5.325], [-2.007, -12.744, -5.325], [-4.013, -9.268, -5.325], [-6.02, -5.793, -5.325], [-2.007, -5.793, -5.325], [-6.02, -1.158, -4.506], [-4.013, -11.585, -4.506], [2.007, -8.11, -4.506], [-2.007, -1.158, -4.506], [0.0, -11.585, -4.506], [-2.007, -8.11, -4.506], [-4.013, -4.634, -4.506], [0.0, -4.634, -4.506], [-6.02, -1.158, -2.048], [-4.013, -11.585, -2.048], [2.007, -8.11, -2.048], [-2.007, -1.158, -2.048], [0.0, -11.585, -2.048], [-2.007, -8.11, -2.048], [-4.013, -4.634, -2.048], [0.0, -4.634, -2.048], [-4.013, 0.0, -1.229], [-2.007, -10.427, -1.229], [-4.013, -6.951, -1.229], [0.0, 0.0, -1.229], [2.007, -10.427, -1.229], [0.0, -6.951, -1.229], [-2.007, -3.476, -1.229], [-6.02, -3.476, -1.229], [-4.013, 0.0, 1.229], [-2.007, -10.427, 1.229], [-4.013, -6.951, 1.229], [0.0, 0.0, 1.229], [2.007, -10.427, 1.229], [0.0, -6.951, 1.229], [-2.007, -3.476, 1.229], [-6.02, -3.476, 1.229], [2.007, -12.744, 2.048], [0.0, -9.268, 2.048], [-2.007, -5.793, 2.048], [-2.007, -12.744, 2.048], [-4.013, -9.268, 2.048], [-6.02, -5.793, 2.048], [0.0, -2.317, 2.048], [-4.013, -2.317, 2.048], [2.007, -12.744, 4.506], [0.0, -9.268, 4.506], [-2.007, -5.793, 4.506], [-2.007, -12.744, 4.506], [-4.013, -9.268, 4.506], [-6.02, -5.793, 4.506], [0.0, -2.317, 4.506], [-4.013, -2.317, 4.506], [-4.013, -11.585, 5.325], [2.007, -8.11, 5.325], [0.0, -4.634, 5.325], [0.0, -11.585, 5.325], [-2.007, -8.11, 5.325], [-4.013, -4.634, 5.325], [-6.02, -1.158, 5.325], [-2.007, -1.158, 5.325], [2.014, -8.123, 7.78], [-0.015, -4.61, 7.77], [-2.014, -8.125, 7.78], [-4.02, -4.614, 7.793], [-6.026, -1.165, 7.793], [-2.019, -1.156, 7.793], [-0.001, -11.584, 7.802], [-4.018, -11.597, 7.804], [0.0, -6.937, 8.511], [-4.013, -6.939, 8.569], [-6.042, -3.476, 8.622], [-2.013, -3.459, 8.626], [-8.033, -0.017, 8.622], [-2.013, -10.438, 8.629], [2.009, -10.431, 8.648], [-0.014, -13.9, 8.621], [0.001, -6.91, 10.934], [-4.016, -6.942, 11.014], [-6.089, -3.536, 11.092], [-2.032, -3.47, 11.094], [-1.986, -10.479, 11.101], [-0.001, -0.091, 11.101], [2.018, -10.409, 11.142], [-4.081, -0.037, 11.096], [-1.993, -5.846, 11.92], [-3.954, -9.205, 11.979], [-6.042, -5.892, 11.977], [-0.014, -9.135, 11.922], [2.004, -12.81, 11.961], [-4.124, -2.353, 12.005], [-0.006, -2.367, 12.162], [-2.072, -12.834, 12.112], [0.028, -11.468, 13.654], [-3.991, -4.792, 13.769], [-0.045, -5.031, 13.947], [-2.287, -1.213, 13.935], [-4.188, -11.56, 14.008], [-1.046, -8.472, 14.196], [-3.59, -8.637, 14.458], [-2.013, -12.984, 15.279], [1.645, -8.042, 15.444], [-7.105, -1.869, 15.535], [-4.3, -2.473, 15.787], [-1.74, -3.587, 15.918], [-5.483, -5.137, 16.306], [1.644, -11.275, 16.212], [-2.519, -6.77, 16.417], [-1.33, -10.254, 16.582], [0.125, -13.691, 17.203], [-4.243, -9.602, 17.103], [0.121, -4.718, 17.887], [-1.079, -1.708, 18.106], [-3.882, -12.667, 17.673], [-0.198, -7.866, 18.26], [-3.777, -3.63, 18.417], [-5.259, -7.05, 18.762], [1.45, -10.302, 19.051], [-2.245, -6.154, 19.378], [-6.574, -1.334, 19.899], [-1.209, -12.191, 19.756], [-2.653, -9.269, 19.69], [-6.176, -4.507, 20.319], [-2.467, -0.292, 20.538], [-1.194, -3.566, 20.926], [0.147, -6.997, 21.274], [-4.112, -2.753, 21.386], [-3.839, -11.696, 22.016], [-5.414, -8.9, 21.634], [-3.864, -6.081, 21.902], [-0.118, -0.97, 22.491], [0.197, -10.887, 22.293]]}}, {"contact_face": "(100)", "contact_strains_percent": [2.8, -4.5], "area_angstrom2": 111.6, "formula": "Au18Ca38Ge128", "electron_barrier_eV": 0.44, "hole_barrier_eV": 0.21, "interface_energy_J_per_m2": 0.04, "k_mesh": [4, 2, 1], "largest_force_eV_per_angstrom": 0.03, "relaxation_settled": true, "thickest_mixed_layer_angstrom": 0.0, "contact_atoms": 56, "contact_atoms_over_3.6_angstrom_from_the_semiconductors": 38, "structure_from_the_learned_potential": {"lattice_angstrom": [[8.027, 0.0, 0.0], [0.0, 13.902, 0.0], [1.923, 2.37, 40.447]], "species": ["Au", "Ca", "Au", "Ca", "Au", "Au", "Ca", "Ca", "Ca", "Ca", "Ca", "Ca", "Ca", "Ca", "Ge", "Ge", "Ge", "Ge", "Ge", "Ge", "Ge", "Ge", "Ge", "Ge", "Ge", "Ge", "Ge", "Ge", "Ge", "Ge", "Ge", "Ge", "Ge", "Ge", "Ge", "Ge", "Ge", "Ge", "Ge", "Ge", "Ge", "Ge", "Ge", "Ge", "Ge", "Ge", "Ge", "Ge", "Ge", "Ge", "Ge", "Ge", "Ge", "Ge", "Ge", "Ge", "Ge", "Ge", "Ge", "Ge", "Ge", "Ge", "Ge", "Ge", "Ge", "Ge", "Ge", "Ge", "Ge", "Ge", "Ge", "Ge", "Ge", "Ge", "Ge", "Ge", "Ge", "Ge", "Ge", "Ge", "Ge", "Ge", "Ge", "Ge", "Ge", "Ge", "Ge", "Ge", "Ge", "Ge", "Ge", "Ge", "Ge", "Ge", "Ge", "Ge", "Ge", "Ge", "Ge", "Ge", "Ge", "Ge", "Ge", "Ge", "Ge", "Ge", "Ge", "Ge", "Ge", "Ge", "Ge", "Ge", "Ge", "Ge", "Ge", "Ge", "Ge", "Ge", "Ge", "Ge", "Ge", "Ge", "Ge", "Ge", "Ge", "Ge", "Ge", "Ge", "Ge", "Ge", "Ge", "Ge", "Ge", "Ge", "Ge", "Ge", "Ge", "Ge", "Ge", "Ge", "Ge", "Ge", "Ca", "Ca", "Ca", "Ca", "Ca", "Ca", "Ca", "Ca", "Au", "Au", "Au", "Ca", "Ca", "Au", "Au", "Au", "Ca", "Ca", "Ca", "Ca", "Ca", "Ca", "Ca", "Ca", "Au", "Au", "Au", "Ca", "Ca", "Au", "Au", "Au", "Ca", "Ca", "Ca", "Ca", "Ca", "Ca", "Ca", "Ca", "Au", "Au"], "cartesian_positions_angstrom": [[5.198, 8.973, -16.491], [5.137, 5.734, -16.611], [5.221, 2.442, -16.369], [4.944, 13.038, -16.403], [7.789, 12.811, -15.32], [2.151, 5.705, -15.36], [7.779, 3.883, -14.774], [7.811, 7.54, -14.676], [2.054, 10.879, -14.428], [2.071, 0.778, -14.331], [3.886, 7.621, -14.083], [6.066, 10.639, -14.0], [3.987, 4.071, -13.829], [6.095, 0.939, -13.686], [6.024, 5.826, -12.287], [1.972, 5.805, -12.227], [0.114, 2.312, -12.105], [0.045, 9.283, -12.112], [2.006, 12.718, -12.009], [3.955, 2.075, -11.907], [4.029, 9.446, -11.931], [6.038, 12.66, -11.834], [6.034, 3.457, -11.228], [8.015, 6.939, -11.213], [4.01, 6.996, -11.147], [2.039, 3.496, -11.114], [0.038, 13.908, -11.058], [1.971, 10.448, -11.025], [3.995, 13.741, -10.928], [6.103, 10.377, -10.927], [6.028, 3.491, -8.707], [-0.002, 6.928, -8.703], [4.016, 6.946, -8.661], [2.018, 3.501, -8.638], [0.011, 0.038, -8.603], [1.994, 10.422, -8.578], [4.014, 13.894, -8.513], [6.051, 10.409, -8.508], [8.025, 4.632, -7.813], [4.031, 4.635, -7.812], [1.994, 8.087, -7.81], [6.028, 1.19, -7.792], [6.035, 8.07, -7.792], [2.01, 1.189, -7.776], [0.017, 11.623, -7.766], [4.012, 11.567, -7.762], [6.02, 8.11, -5.325], [2.007, 8.11, -5.325], [8.027, 11.585, -5.325], [6.02, 1.158, -5.325], [4.013, 11.585, -5.325], [2.007, 1.158, -5.325], [8.027, 4.634, -5.325], [4.013, 4.634, -5.325], [0.0, 9.268, -4.506], [4.013, 9.268, -4.506], [2.007, 12.744, -4.506], [0.0, 2.317, -4.506], [6.02, 12.744, -4.506], [4.013, 2.317, -4.506], [2.007, 5.793, -4.506], [6.02, 5.793, -4.506], [8.027, 9.268, -2.048], [4.013, 9.268, -2.048], [2.007, 12.744, -2.048], [8.027, 2.317, -2.048], [6.02, 12.744, -2.048], [4.013, 2.317, -2.048], [2.007, 5.793, -2.048], [6.02, 5.793, -2.048], [2.007, 10.427, -1.229], [6.02, 10.427, -1.229], [4.013, 13.902, -1.229], [2.007, 3.476, -1.229], [0.0, 13.902, -1.229], [6.02, 3.476, -1.229], [4.013, 6.951, -1.229], [0.0, 6.951, -1.229], [2.007, 10.427, 1.229], [6.02, 10.427, 1.229], [4.013, 13.902, 1.229], [2.007, 3.476, 1.229], [8.027, 13.902, 1.229], [6.02, 3.476, 1.229], [4.013, 6.951, 1.229], [8.027, 6.951, 1.229], [4.013, 11.585, 2.048], [0.0, 11.585, 2.048], [6.02, 1.158, 2.048], [4.013, 4.634, 2.048], [2.007, 1.158, 2.048], [0.0, 4.634, 2.048], [6.02, 8.11, 2.048], [2.007, 8.11, 2.048], [4.013, 11.585, 4.506], [8.027, 11.585, 4.506], [6.02, 1.158, 4.506], [4.013, 4.634, 4.506], [2.007, 1.158, 4.506], [8.027, 4.634, 4.506], [6.02, 8.11, 4.506], [2.007, 8.11, 4.506], [6.02, 12.744, 5.325], [2.007, 12.744, 5.325], [0.0, 2.317, 5.325], [6.02, 5.793, 5.325], [4.013, 2.317, 5.325], [2.007, 5.793, 5.325], [0.0, 9.268, 5.325], [4.013, 9.268, 5.325], [0.001, 2.333, 7.759], [3.998, 2.276, 7.763], [2.005, 12.712, 7.774], [6.013, 12.713, 7.791], [6.007, 5.83, 7.791], [2.02, 5.813, 7.809], [8.01, 9.268, 7.811], [4.015, 9.272, 7.812], [5.989, 3.492, 8.503], [0.001, 13.91, 8.51], [2.021, 3.477, 8.572], [4.002, 13.862, 8.602], [1.995, 10.401, 8.639], [-0.001, 6.957, 8.659], [4.016, 6.975, 8.694], [6.013, 10.413, 8.705], [5.934, 3.526, 10.92], [0.018, 0.164, 10.926], [2.037, 3.457, 11.016], [3.977, 13.897, 11.056], [1.975, 10.41, 11.117], [0.005, 6.909, 11.143], [4.024, 6.964, 11.2], [6.003, 10.45, 11.224], [6.001, 1.24, 11.829], [8.006, 4.456, 11.92], [0.053, 11.828, 11.903], [2.008, 1.185, 12.004], [3.962, 4.619, 12.097], [3.902, 11.594, 12.104], [2.041, 8.094, 12.222], [6.014, 8.077, 12.272], [5.945, 12.969, 13.705], [0.023, 9.825, 13.822], [5.952, 3.267, 13.985], [0.117, 6.271, 14.086], [1.946, 3.029, 14.423], [1.921, 13.126, 14.343], [4.224, 6.378, 14.646], [4.271, 10.017, 14.778], [1.867, 8.191, 15.348], [4.243, 1.093, 15.317], [6.824, 11.436, 16.368], [7.095, 0.95, 16.403], [6.915, 8.168, 16.608], [6.892, 4.84, 16.495], [4.017, 8.17, 17.282], [1.946, 1.108, 17.129], [1.69, 6.121, 17.55], [4.233, 13.014, 17.532], [4.287, 3.147, 17.519], [1.643, 10.166, 17.559], [5.58, 10.209, 19.021], [0.339, 13.063, 19.0], [5.56, 6.081, 18.946], [0.335, 3.142, 18.824], [5.938, 1.113, 19.187], [0.042, 8.133, 19.268], [2.976, 4.603, 20.177], [2.98, 8.09, 20.218], [2.977, 1.14, 20.225], [2.975, 11.672, 20.262], [0.012, 1.238, 21.263], [5.916, 8.107, 21.171], [5.65, 13.116, 21.661], [0.355, 6.04, 21.433], [0.415, 10.164, 21.469], [5.587, 3.191, 21.409], [1.734, 3.24, 22.892], [4.325, 6.079, 22.9], [1.64, 13.111, 22.941], [4.255, 10.126, 22.872], [1.934, 8.079, 23.155], [4.0, 1.242, 23.321]]}, "structure_relaxed_in_r2scan": {"lattice_angstrom": [[8.027, 0.0, 0.0], [0.0, 13.902, 0.0], [1.943, 2.38, 40.473]], "species": ["Au", "Ca", "Au", "Ca", "Au", "Au", "Ca", "Ca", "Ca", "Ca", "Ca", "Ca", "Ca", "Ca", "Ge", "Ge", "Ge", "Ge", "Ge", "Ge", "Ge", "Ge", "Ge", "Ge", "Ge", "Ge", "Ge", "Ge", "Ge", "Ge", "Ge", "Ge", "Ge", "Ge", "Ge", "Ge", "Ge", "Ge", "Ge", "Ge", "Ge", "Ge", "Ge", "Ge", "Ge", "Ge", "Ge", "Ge", "Ge", "Ge", "Ge", "Ge", "Ge", "Ge", "Ge", "Ge", "Ge", "Ge", "Ge", "Ge", "Ge", "Ge", "Ge", "Ge", "Ge", "Ge", "Ge", "Ge", "Ge", "Ge", "Ge", "Ge", "Ge", "Ge", "Ge", "Ge", "Ge", "Ge", "Ge", "Ge", "Ge", "Ge", "Ge", "Ge", "Ge", "Ge", "Ge", "Ge", "Ge", "Ge", "Ge", "Ge", "Ge", "Ge", "Ge", "Ge", "Ge", "Ge", "Ge", "Ge", "Ge", "Ge", "Ge", "Ge", "Ge", "Ge", "Ge", "Ge", "Ge", "Ge", "Ge", "Ge", "Ge", "Ge", "Ge", "Ge", "Ge", "Ge", "Ge", "Ge", "Ge", "Ge", "Ge", "Ge", "Ge", "Ge", "Ge", "Ge", "Ge", "Ge", "Ge", "Ge", "Ge", "Ge", "Ge", "Ge", "Ge", "Ge", "Ge", "Ge", "Ge", "Ge", "Ca", "Ca", "Ca", "Ca", "Ca", "Ca", "Ca", "Ca", "Au", "Au", "Au", "Ca", "Ca", "Au", "Au", "Au", "Ca", "Ca", "Ca", "Ca", "Ca", "Ca", "Ca", "Ca", "Au", "Au", "Au", "Ca", "Ca", "Au", "Au", "Au", "Ca", "Ca", "Ca", "Ca", "Ca", "Ca", "Ca", "Ca", "Au", "Au"], "cartesian_positions_angstrom": [[5.231, 8.97, -16.479], [5.159, 5.724, -16.6], [5.242, 2.434, -16.37], [4.946, 13.058, -16.42], [7.766, 12.796, -15.339], [2.135, 5.708, -15.31], [7.776, 3.884, -14.73], [7.811, 7.522, -14.647], [2.059, 10.874, -14.389], [2.054, 0.762, -14.291], [3.908, 7.622, -14.093], [6.075, 10.653, -14.01], [3.98, 4.038, -13.838], [6.107, 0.931, -13.685], [6.014, 5.816, -12.247], [1.98, 5.811, -12.211], [0.11, 2.301, -12.061], [0.042, 9.282, -12.084], [2.006, 12.718, -11.983], [3.952, 2.072, -11.878], [4.022, 9.44, -11.917], [6.017, 12.663, -11.829], [6.026, 3.451, -11.211], [8.019, 6.931, -11.196], [4.005, 6.99, -11.141], [2.041, 3.508, -11.104], [0.024, 13.894, -11.052], [1.968, 10.442, -11.011], [3.991, 13.741, -10.913], [6.096, 10.375, -10.934], [6.023, 3.477, -8.692], [-0.005, 6.932, -8.686], [4.016, 6.949, -8.656], [2.017, 3.491, -8.627], [0.006, 0.024, -8.6], [1.989, 10.421, -8.571], [4.008, 13.889, -8.504], [6.047, 10.412, -8.513], [8.022, 4.631, -7.817], [4.028, 4.637, -7.814], [1.995, 8.091, -7.813], [6.025, 1.176, -7.792], [6.031, 8.079, -7.794], [2.003, 1.179, -7.774], [0.012, 11.615, -7.765], [4.009, 11.565, -7.764], [6.02, 8.11, -5.325], [2.007, 8.11, -5.325], [8.027, 11.585, -5.325], [6.02, 1.158, -5.325], [4.013, 11.585, -5.325], [2.007, 1.158, -5.325], [8.027, 4.634, -5.325], [4.013, 4.634, -5.325], [0.0, 9.268, -4.506], [4.013, 9.268, -4.506], [2.007, 12.744, -4.506], [0.0, 2.317, -4.506], [6.02, 12.744, -4.506], [4.013, 2.317, -4.506], [2.007, 5.793, -4.506], [6.02, 5.793, -4.506], [8.027, 9.268, -2.048], [4.013, 9.268, -2.048], [2.007, 12.744, -2.048], [8.027, 2.317, -2.048], [6.02, 12.744, -2.048], [4.013, 2.317, -2.048], [2.007, 5.793, -2.048], [6.02, 5.793, -2.048], [2.007, 10.427, -1.229], [6.02, 10.427, -1.229], [4.013, 13.902, -1.229], [2.007, 3.476, -1.229], [0.0, 13.902, -1.229], [6.02, 3.476, -1.229], [4.013, 6.951, -1.229], [0.0, 6.951, -1.229], [2.007, 10.427, 1.229], [6.02, 10.427, 1.229], [4.013, 13.902, 1.229], [2.007, 3.476, 1.229], [8.027, 13.902, 1.229], [6.02, 3.476, 1.229], [4.013, 6.951, 1.229], [8.027, 6.951, 1.229], [4.013, 11.585, 2.048], [0.0, 11.585, 2.048], [6.02, 1.158, 2.048], [4.013, 4.634, 2.048], [2.007, 1.158, 2.048], [0.0, 4.634, 2.048], [6.02, 8.11, 2.048], [2.007, 8.11, 2.048], [4.013, 11.585, 4.506], [8.027, 11.585, 4.506], [6.02, 1.158, 4.506], [4.013, 4.634, 4.506], [2.007, 1.158, 4.506], [8.027, 4.634, 4.506], [6.02, 8.11, 4.506], [2.007, 8.11, 4.506], [6.02, 12.744, 5.325], [2.007, 12.744, 5.325], [0.0, 2.317, 5.325], [6.02, 5.793, 5.325], [4.013, 2.317, 5.325], [2.007, 5.793, 5.325], [0.0, 9.268, 5.325], [4.013, 9.268, 5.325], [0.003, 2.336, 7.762], [4.0, 2.286, 7.764], [2.011, 12.722, 7.774], [6.015, 12.725, 7.792], [6.008, 5.822, 7.793], [2.017, 5.81, 7.812], [8.012, 9.265, 7.814], [4.018, 9.272, 7.817], [5.992, 3.488, 8.51], [0.005, 13.914, 8.503], [2.023, 3.479, 8.57], [4.008, 13.878, 8.602], [1.996, 10.41, 8.63], [-0.003, 6.953, 8.655], [4.017, 6.97, 8.683], [6.017, 10.424, 8.693], [5.941, 3.523, 10.929], [0.024, 0.16, 10.912], [2.041, 3.456, 11.009], [3.99, 13.908, 11.054], [1.972, 10.395, 11.107], [0.008, 6.91, 11.139], [4.019, 6.971, 11.191], [6.012, 10.451, 11.212], [6.026, 1.234, 11.83], [8.014, 4.46, 11.912], [0.058, 11.83, 11.88], [2.008, 1.181, 11.985], [3.967, 4.619, 12.074], [3.904, 11.601, 12.065], [2.032, 8.089, 12.21], [6.024, 8.084, 12.244], [5.932, 12.972, 13.699], [0.033, 9.86, 13.832], [5.946, 3.252, 13.993], [0.092, 6.275, 14.088], [1.939, 3.03, 14.387], [1.94, 13.136, 14.301], [4.218, 6.378, 14.626], [4.263, 10.009, 14.724], [1.874, 8.184, 15.299], [4.262, 1.109, 15.33], [6.802, 11.456, 16.372], [7.086, 0.916, 16.413], [6.884, 8.183, 16.59], [6.849, 4.862, 16.473], [3.993, 8.177, 17.253], [1.936, 1.113, 17.073], [1.66, 6.154, 17.545], [4.238, 13.041, 17.563], [4.302, 3.126, 17.549], [1.62, 10.138, 17.546], [5.547, 10.19, 19.014], [0.362, 13.065, 18.996], [5.538, 6.113, 18.941], [0.349, 3.133, 18.799], [5.94, 1.11, 19.224], [0.022, 8.139, 19.269], [2.98, 4.607, 20.185], [2.981, 8.089, 20.229], [2.978, 1.142, 20.232], [2.973, 11.672, 20.268], [0.013, 1.244, 21.242], [5.937, 8.107, 21.188], [5.636, 13.127, 21.701], [0.39, 6.061, 21.459], [0.442, 10.137, 21.494], [5.566, 3.189, 21.434], [1.74, 3.218, 22.881], [4.356, 6.115, 22.933], [1.634, 13.135, 22.928], [4.287, 10.095, 22.897], [1.966, 8.071, 23.2], [4.018, 1.239, 23.394]]}}], "notes_on_the_results": {"notes": ["a negative interface energy may mean that the two crystals gain by reacting, or may come from where a free chemical potential was put in its range. The barrier is that of the arrangements found, and another search could give a different one", "the search could add or remove atoms at the chemical potentials given, as if from a reservoir, and the interface energy includes what that gained; had the two crystals been their only source, with pure elements left over, the same cells would give 0.11 J/m², or less if those elements reacted in turn"]}, "run_times": ["structure search with the learned potential PET-MAD, 3 runs (178 to 184 atoms): 631 to 839 s each on 16 vCPUs (AMD EPYC, Intel Xeon).", "r²SCAN relaxation in our DFT code, 3 runs (178 to 184 atoms): 308 to 371 s each on 60 vCPUs (AMD EPYC, Intel Xeon).", "r²SCAN single point in our DFT code (178 atoms): 453 s on 60 vCPUs (AMD EPYC).", "r²SCAN single point in our DFT code, 2 runs (182 to 184 atoms): 232 to 233 s each on 60 vCPUs (AMD EPYC)."]}